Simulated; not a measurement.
{"formula": "Ca2Ir3Ge4", "space_group": "Cmce", "property": "orbital make-up of the electronic states", "method": {"name": "r²SCAN, with Löwdin's projections of the states", "program": "our DFT code", "known_error": "In our tests on 61 crystals, our DFT code and VASP agreed within 0.05 eV on a centre and 1 point on a share nine times in ten, but another choice of orbitals often changes a share by 10 to 60% of itself, and typically moves a centre by 0.1 eV, or by 0.3 for an early metal's d and 0.7 for a metal's p."}, "notes": ["Our DFT code projects the states on free atoms' orbitals, made orthogonal by Löwdin's method, and our own script averages over energy, so counts and shares are approximate.", "A shell's centre is the mean energy of the middle 80% of its filled states, over all its element's atoms, and its marks are the means around their 10% and 90% points. Its count includes its share of the bonds, so a formally empty shell has one too.", "Energies are from the Fermi level, and states are counted down to −12 eV, or −17 for Ge 4s and Ge 4p. A shell may have gaps between its marks, so its centre is a mean and needn't be a level. Weight in a distant band can pull a mark far out, and the centre too.", "Densities of states are of both spins, and are converged to about 5%, except beside narrow peaks and in dips. Those at the Fermi level are averaged over about 0.1 eV, so beside a steep edge they take in its tail.", "The rest of the states lies in shells that aren't named, such as most elements' outer s, or in no orbital, as between the atoms. Most metals' empty p shells aren't projected on, so their neighbours' counts and shares take in part of that weight.", "The empty d shell of Ca is projected on for the shares, and not for the counts.", "The d shell of Ca is wide enough to take in part of the neighbours' states, so its weight at the Fermi level can be too high.", "These states are calculated without spin–orbit coupling, which would split Ir 5d."], "structure": {"cell": {"a": 5.674, "b": 15.029, "c": 7.41}, "sites": [["Ca", "8f", 0, 0.1097, 0.4037], ["Ir", "4a", 0, 0, 0], ["Ir", "8e", 0.25, 0.2761, 0.25], ["Ge", "8e", 0.25, 0.4401, 0.25], ["Ge", "8f", 0, 0.185, 0.0275]], "relaxed_in": "r²SCAN", "starting_structure": "a calculated one from the Alexandria database"}, "values": {"filled_shells": {"Ir 5d": {"electrons_per_atom": 8.2, "centre_eV": -3.04, "lower_mark_eV": -5.4, "upper_mark_eV": -1.1}, "Ge 4s": {"electrons_per_atom": 1.5, "centre_eV": -9.12, "lower_mark_eV": -11.3, "upper_mark_eV": -3.6}, "Ge 4p": {"electrons_per_atom": 3.0, "centre_eV": -3.69, "lower_mark_eV": -7.0, "upper_mark_eV": -0.7}}, "states_at_the_fermi_level_per_eV_per_atom": 0.57, "mean_states_per_eV_per_atom_in_ranges_from_the_fermi_level": {"−1.5 to 0 eV": 0.52, "−0.3 to 0 eV": 0.45, "0 to 0.3 eV": 0.52, "0 to 1.5 eV": 0.37}, "shares_at_the_fermi_level_percent": {"Ge 4p": 36, "Ir 5d": 35, "Ca 3d": 18, "Ge 4s": 4, "the rest": 7}, "states_at_the_fermi_level_per_eV_per_atom_of_its_element": {"Ca 3d": 0.46, "Ir 5d": 0.61, "Ge 4s": 0.056, "Ge 4p": 0.46}}, "ground_state": {"method": "r²SCAN", "program": "our DFT code", "energy_above_hull_meV_per_atom": 92, "magnetic_order": "none"}, "notes_on_the_results": {"notes": ["Within 1.5 eV of the Fermi level the density of states, per eV and atom and averaged over about 0.1 eV, is highest (0.67) at −1.25 eV. Within 1.5 eV of the Fermi level it is lowest (0.24) at +0.80 eV."]}, "run_times": {"this_property": ["Our DFT code, r²SCAN single point with density of states, 2 runs (18 atoms, 245 k-points, 1,521-point k-mesh for the density of states): 49 s to 1.9 min each on 16 vCPUs.", "Of these, the runs added for the analysis of the shells (methods run: r²SCAN) used 31 vCPU-minutes.", "Of these, the runs added for the analysis of the Fermi level (methods run: r²SCAN) used 13 vCPU-minutes.", "A calculation may also rest on runs that weren't added for it."]}}